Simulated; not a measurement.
{"formula": "Mg4ZnIn7", "space_group": "P-3m1", "property": "plasma frequency and Fermi velocity", "method": {"name": "r²SCAN", "program": "The DFT code and BoltzTraP2 26.3.1", "known_error": "In our tests on 28 metals, its plasma frequencies missed the measured ones by 13% in the median and were mostly too high, most of all in the magnets Fe and FeSn, at 1.7 and 2.6 times the measured."}, "notes": ["BoltzTraP2 interpolated the bands from 1593 irreducible k-points. The sums over the Fermi surface are at 300 K, without spin–orbit coupling. The plasma frequency is Drude's, unscreened. All electrons are taken to have one mean free path λ, which isn't calculated. Correlations that make electrons heavier are left out."], "structure": {"cell": {"a": 3.387, "c": 28.048}, "sites": [["Mg", "2d", "1/3", "2/3", 0.1591], ["Mg", "2d", "1/3", "2/3", 0.4164], ["Zn", "1a", 0, 0, 0], ["In", "1b", 0, 0, 0.5], ["In", "2c", 0, 0, 0.2439], ["In", "2d", "1/3", "2/3", 0.6685], ["In", "2d", "1/3", "2/3", 0.9256]], "relaxed_in": "r²SCAN", "starting_structure": "a calculated one from the Alexandria database"}, "values": {"plasma_frequency_eV": 7.16, "rms_fermi_velocity_1e5_m_per_s": 11.5, "resistivity_times_mean_free_path_1e-16_ohm_m2": 11.9, "lowest_plasma_frequency_eV": 5.06, "highest_plasma_frequency_eV": 8.01, "resistivity_times_mean_free_path_along_best_axis_1e-16_ohm_m2": 9.92, "resistivity_times_mean_free_path_along_worst_axis_1e-16_ohm_m2": 20.0}, "ground_state": {"method": "r²SCAN", "program": "dft", "energy_above_hull_meV_per_atom": 62, "magnetic_order": "none"}, "notes_on_the_results": {"notes": ["The plasma frequency is 8.01 eV in the ab plane and 5.06 along c, with a root mean square of 7.16. On their own k-mesh, these sums have 0.34 states per eV and atom at the Fermi level.", "The resistivity times λ is 9.92 × 10⁻¹⁶ Ω m² in the ab plane and 20.0 along c, with a harmonic mean of 11.9."]}, "run_times": {"this_property": ["r²SCAN single point with band energies, 9 runs (12 atoms, 225 k-points): from 10 s (bands at 48 k-points) to 84 s (bands at 1,593 k-points) on 16 vCPUs, summing to 4.5 min.", "BoltzTraP2, band interpolation and Boltzmann transport, 5 runs (12 atoms, 13 bands): from 23 s (91 irreducible k-points) to 52 s (1,593 irreducible k-points) on 4 vCPUs (AMD EPYC), summing to 2.9 min.", "Together these used 84 vCPU-minutes."]}}